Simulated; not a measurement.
{"formula": "Pu2Cl3F2", "space_group": "C2/m", "property": "effective masses", "method": {"name": "r²SCAN without spin–orbit coupling or phonons, as the bare bands' conductivity masses, averaged over each edge's carriers at 300 K", "program": "The DFT code and BoltzTraP2 26.3.1"}, "notes": ["A carrier's mass is the harmonic mean over directions.", "The distance to the next band is the least at one k-point, among the states within 0.1 eV of the edge.", "The masses are averaged over magnetic domains.", "A density-of-states mass is that of one band with both spins which would hold as many carriers.", "The moments are held in their order, which a real crystal may have lost at 300 K. Another order, even of nearly the same energy, can halve or double a heavy mass.", "Values are capped at 50 mₑ. A heavier mass is only rough, and the interpolation's noise can make it far too light.", "In reality an actinide's 5f bands are much changed by spin–orbit coupling and by correlation, which are left out, so the figures for any edge that is made of them are only a rough guide.", "Coordinates of k are in the reciprocal axes of the conventional cell.", "The remaining notes are on the crystal's structure and ground state.", "A partly filled 5f shell has several states in r²SCAN, and a calculation can end in one that is up to 0.1 eV per atom above the lowest, with another gap and another ranking of the magnetic orders.", "r²SCAN puts the filled 5f levels of plutonium too high and the empty ones too low, so the real gap may be much wider than r²SCAN's, as it was by 1.5 to 2 eV in our tests of three dioxides.", "r²SCAN can choose the wrong magnetic order, or give one to a crystal that really has none."], "caution": "Some of these results are doubtful; see the notes after them.", "structure": {"cell": {"a": 12.534, "b": 3.991, "c": 6.655, "beta": 99.88}, "sites": [["Pu", "4i", 0.3263, 0, 0.7921], ["Cl", "2a", 0, 0, 0], ["Cl", "4i", 0.1332, 0, 0.5006], ["F", "4i", 0.2622, 0, 0.1243]], "relaxed_in": "r²SCAN", "starting_structure": "a calculated one from the Alexandria database"}, "values": {"electron_mass_mₑ": 11, "electron_masses_by_direction_mₑ": {"at 25° from [101]": 4.6, "along b": 22, "at 10° from [10−1]": "over 50"}, "electron_density_of_states_mass_mₑ": 8.6, "effective_density_of_conduction_states_at_300_K_per_cm3": 6.4e+20, "conduction_bottom_at": "zone-boundary point k = (0, 0, 0.5)", "distance_to_the_next_conduction_band_of_its_spin_eV": 0.19, "distance_to_the_conduction_bottom_of_the_other_spin_eV": 1.62, "hole_mass_mₑ": 33, "hole_masses_by_direction_mₑ": {"at 24° from [101]": 14, "along b": "over 50", "at 11° from [10−1]": "over 50"}, "hole_density_of_states_mass_mₑ": 18, "effective_density_of_valence_states_at_300_K_per_cm3": 1.9e+21, "valence_top_at": "zone-boundary point k = (0.5, 0.5, −0.5)", "distance_to_the_next_valence_band_of_its_spin_eV": 0.27, "distance_to_the_valence_top_of_the_other_spin_eV": "over 3"}, "ground_state": {"method": "r²SCAN", "program": "dft", "energy_above_hull_meV_per_atom": 40, "magnetic_order": "ferromagnetic", "kind_of_order_is_decided_in_this_method": false}, "notes_on_the_results": {"notes": ["Electrons, whose edge lies at the zone-boundary point k = (0, 0, 0.5): 4.61 mₑ at 25° from [101], 22.4 along b and 97 at 10° from [10−1], with a harmonic mean of 11.0. Their density-of-states mass, that of one band with both spins which would hold as many carriers as all their valleys do, is 8.62 mₑ. At the edge's own wavevector, the next band of its spin lies 0.36 eV higher. Among the states within 0.1 eV of the edge, that vertical distance falls to about 0.19 eV. The other spin's edge lies about 1.62 eV higher.", "Holes, whose edge lies at the zone-boundary point k = (0.5, 0.5, −0.5): 14.4 mₑ at 24° from [101], 87 along b and 110 at 11° from [10−1], with a harmonic mean of 33.2. Their density-of-states mass, that of one band with both spins which would hold as many carriers as all their valleys do, is 17.8 mₑ. At the edge's own wavevector, the next band of its spin lies 0.36 eV lower. Among the states within 0.1 eV of the edge, that vertical distance falls to about 0.27 eV. The other spin's edge lies about 4.14 eV lower.", "HSE06 puts the valence top at zone-boundary point k = (0, 0, 0.5), so the holes' masses may differ from these.", "The gap of these bands, 0.14 eV, is well under HSE06's, 0.38, so their edges may be other states than the real ones, or have other shapes.", "The remaining notes are on the crystal's structure and ground state.", "The ground state's moments on plutonium are the spins alone, without the orbital moments that spin–orbit coupling brings. The real moments on plutonium, and their order, may be quite different, or they may vanish.", "The magnetic order is undecided, since an order that lay near or below parallel spins in rougher runs has no final run on this structure.", "A distortion to a lower symmetry strains the crystal by up to 1.1% and shifts atoms by up to 0.08 Å, which is averaged out in the structure that is given."], "on_the_method": {"known_error": "We have no test on magnets or on bands as narrow as its electrons' and holes', whose masses depend strongly on the functional, and whose real carriers often hop as small polarons."}}, "run_times": {"this_property": ["r²SCAN single point with band energies, 4 runs (7 atoms, 264 k-points, spin-polarised): from 34 s (bands at 298 k-points) to 73 s (bands at 320 k-points) on 16 vCPUs, summing to 3.8 min.", "BoltzTraP2, band interpolation and Boltzmann transport (7 atoms, 8 bands, 424 irreducible k-points): 8 s on 4 vCPUs (AMD EPYC).", "Together these used 62 vCPU-minutes."]}}